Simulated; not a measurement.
{"formula": "CsRbNa2Cl4", "space_group": "P2/m", "property": "band gap", "method": {"name": "HSE06, without phonons or spin–orbit coupling, but for the values that name the coupling", "program": "dft"}, "values": {"band_gap_eV": 6.07, "gap_type": "direct", "valence_top_at": "Γ", "conduction_bottom_at": "Γ", "least_direct_gap_eV": 6.07, "band_gap_with_spin_orbit_eV": 6.05}, "structure": {"cell": {"a": 7.382, "b": 4.251, "c": 7.786, "beta": 108.37}, "sites": [["Cs", "1a", 0, 0, 0], ["Rb", "1e", 0.5, 0.5, 0], ["Na", "1f", 0, 0.5, 0.5], ["Na", "1g", 0.5, 0, 0.5], ["Cl", "2m", 0.2426, 0, 0.7056], ["Cl", "2n", 0.2741, 0.5, 0.3012]], "relaxed_in": "r²SCAN+rVV10", "starting_structure": "a calculated one from the Alexandria database"}, "ground_state": {"method": "r²SCAN+rVV10", "program": "dft", "energy_above_hull_meV_per_atom": 62, "band_gap_eV": 5.3, "magnetic_order": "none"}, "notes_on_the_results": {"notes": ["The gap with spin–orbit coupling is HSE06's, less the 0.02 eV that the coupling takes from the gap in r²SCAN on this structure."], "on_the_method": {"known_error": "In our tests on 19 halides to which it gave over 6 eV, HSE06 was 2 eV narrower than the measured gap on average."}}, "run_times": {"this_property": ["HSE06 single point with band energies (8 atoms, 45 k-points, bands at 8 k-points): 12 s on 16 vCPUs (AMD EPYC).", "r²SCAN single point, 2 runs (8 atoms): 9 s (48 k-points) and 16 s (168 k-points) on 4 vCPUs (Intel Xeon).", "r²SCAN single point with band energies, 2 runs (8 atoms, 48 k-points): 10 s (bands at 15 k-points) and 19 s (bands at 108 k-points) on 4 vCPUs (Intel Xeon).", "r²SCAN+SOC single point with band energies (8 atoms, 48 k-points, with a search for the band edges over many further k-points): 9 s on 16 vCPUs (Intel Xeon).", "Together these used 9.2 vCPU-minutes.", "Of these, the runs added for a study of the band edges with spin–orbit coupling (methods run: r²SCAN, r²SCAN+SOC) used 6.0 vCPU-minutes.", "A calculation may also rest on runs that weren't added for it."]}}